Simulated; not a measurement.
{"formula": "SnTe2", "space_group": "R-3m", "property": "band gap", "method": {"name": "HSE06, without phonons or spin–orbit coupling, but for the values that name the coupling", "program": "dft", "known_error": "In our tests HSE06 closed several narrow gaps, of up to 0.3 eV, and an optical one of 0.75 eV. A zero can also be false where the real crystal has a lower symmetry."}, "notes": ["The calculation keeps the crystal's symmetry, so it could miss a gap that needs orbitals or charges to order, or atoms to pair."], "structure": {"cell": {"a": 4.181, "c": 37.547}, "sites": [["Sn", "6c", 0, 0, 0.0811], ["Te", "6c", 0, 0, 0.2061], ["Te", "6c", 0, 0, 0.3679]], "relaxed_in": "r²SCAN+rVV10", "starting_structure": "a calculated one from the Open Quantum Materials Database"}, "values": {"band_gap_eV": 0.0, "band_gap_with_spin_orbit_eV": 0.0}, "ground_state": {"method": "r²SCAN+rVV10", "program": "dft", "energy_above_hull_meV_per_atom": 49, "band_gap_eV": 0.0, "band_gap_with_spin_orbit_eV": 0.0, "magnetic_order": "none"}, "notes_on_the_results": {"notes": ["When HSE06 is made self-consistent with spin–orbit coupling, there is still no gap.", "The remaining notes are on the crystal's structure and ground state.", "Another structure of this formula, one built by analogy with a form of SnS₂, in space group P6_3mc, lies 6 meV per atom below the crystal."]}, "run_times": {"this_property": ["HSE06 single point with band energies (6 atoms, 100 k-points, bands at 6 k-points): 27 s on 16 vCPUs (AMD EPYC).", "r²SCAN+SOC single point with band energies (6 atoms, 169 k-points, with a search for the band edges over many further k-points): 11 s on 16 vCPUs (AMD EPYC).", "HSE06+SOC single point with band energies (6 atoms, 100 k-points, bands at 4 k-points): 4.5 min on 16 vCPUs (AMD EPYC).", "r²SCAN single point, 2 runs (6 atoms): 6 s (64 k-points) and 15 s (578 k-points) on 4 vCPUs (AMD EPYC).", "r²SCAN single point with band energies (6 atoms, 338 k-points, bands at 144 k-points): 25 s on 4 vCPUs (AMD EPYC).", "Together these used 85 vCPU-minutes."]}}